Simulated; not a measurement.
{"material": "amorphous W₇₀Pd₁₈Co₁₂", "nominal_atomic_percent": {"Co": 12.0, "Pd": 18.0, "W": 70.0}, "how_its_cells_were_made": "The learned potential PET-OMat-S 1.0 cooled 6 melts of about 100 atoms (starting temperature 2600 to 3000 K) at 22 to 190 K/ps, with its pressure corrected to DFT's, to 45% of their starting temperature, and then to 300 K in a few ps. VASP, in r²SCAN at one k-point, with collinear spin from a ferromagnetic start, then relaxed each glass's atoms and volume at 0 K. So fast a quench leaves more disorder than a real glass has, and the composition may really crystallise or unmix.", "cell": "Number 5 of 5. One cell's values scatter about the glass's.", "atoms_in_the_cell": {"Co": 12, "Pd": 18, "W": 70}, "structure": {"method": "A learned potential's quench, relaxed in r²SCAN by VASP.", "cubic_cell_side_angstrom": 11.553, "positions_angstrom": {"Co": [[3.47, 10.58, 3.61], [1.22, 2.15, 6.84], [5.46, 2.86, 6.98], [5.54, 6.09, 3.06], [2.94, 3.84, 7.6], [2.35, 6.36, 7.12], [9.25, 5.61, 1.9], [3.4, 3.3, 5.31], [5.96, 2.03, 3.02], [4.49, 7.84, 6.37], [3.42, 7.16, 11.09], [11.51, 6.71, 7.28]], "Pd": [[9.23, 9.96, 2.52], [2.19, 2.57, 9.9], [5.7, 6.7, 9.65], [4.92, 4.84, 0.03], [11.4, 3.08, 11.0], [6.93, 11.04, 3.65], [8.03, 8.85, 4.87], [2.37, 11.31, 1.2], [0.4, 6.24, 2.37], [6.64, 4.36, 8.88], [10.01, 7.56, 3.42], [7.69, 6.53, 7.8], [5.07, 11.49, 1.77], [6.81, 4.22, 1.99], [8.01, 5.48, 4.03], [1.04, 7.8, 0.47], [9.61, 0.42, 4.13], [11.29, 0.06, 6.22]], "W": [[8.89, 2.9, 3.46], [9.34, 8.82, 7.63], [9.26, 10.65, 11.46], [4.12, 3.92, 2.47], [1.23, 7.07, 9.53], [10.67, 1.11, 1.63], [10.95, 9.21, 5.23], [8.33, 10.94, 6.45], [9.21, 4.12, 9.76], [9.99, 4.58, 7.33], [4.89, 5.39, 7.06], [7.88, 1.9, 8.18], [3.64, 7.82, 8.59], [5.63, 7.39, 0.69], [3.08, 1.56, 3.19], [1.69, 2.36, 1.2], [7.87, 0.99, 1.6], [7.79, 10.69, 9.28], [5.8, 0.27, 7.92], [9.54, 6.83, 5.92], [3.61, 5.99, 4.74], [5.02, 8.51, 3.5], [11.04, 2.2, 8.51], [6.83, 3.0, 11.14], [11.16, 3.76, 2.11], [9.22, 1.47, 10.52], [3.67, 10.23, 7.71], [10.87, 5.64, 11.46], [1.76, 4.32, 3.48], [9.05, 3.38, 0.8], [0.65, 4.64, 8.88], [11.55, 10.05, 1.15], [4.22, 2.09, 0.51], [9.96, 6.74, 9.32], [1.97, 4.87, 0.25], [0.34, 0.39, 10.91], [7.81, 5.78, 11.31], [5.17, 9.49, 10.08], [0.51, 2.07, 4.29], [5.5, 10.16, 5.65], [0.8, 6.95, 4.98], [9.84, 2.29, 6.04], [4.86, 2.58, 9.43], [3.15, 6.56, 2.11], [6.91, 9.71, 0.94], [0.82, 11.05, 3.56], [2.27, 9.55, 10.27], [6.33, 0.52, 10.89], [7.29, 1.6, 5.48], [6.33, 6.91, 5.32], [11.01, 9.18, 9.97], [3.79, 9.17, 1.13], [2.67, 8.9, 5.38], [2.28, 0.03, 5.69], [9.63, 7.98, 0.53], [1.75, 8.65, 3.02], [0.9, 9.05, 7.49], [6.46, 8.85, 7.73], [3.63, 0.25, 10.18], [10.53, 4.79, 4.53], [7.9, 8.22, 10.2], [10.18, 11.29, 8.57], [5.76, 3.98, 4.62], [1.06, 4.42, 6.08], [7.63, 4.21, 6.35], [3.43, 1.45, 7.52], [3.35, 5.2, 9.48], [7.58, 7.61, 2.34], [4.79, 1.08, 5.04], [1.33, 11.53, 8.54]]}}, "density": {"method": "The volume that VASP's r²SCAN gave after the learned potential's quench.", "known_error": "Against 31 measured amorphous metals it was 3% high on average, and its root-mean-square error in a change was 9%.", "g_per_cm3": 16.7}}